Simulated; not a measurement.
{"formula": "Ba2In4GaGe3", "space_group": "P-4m2", "property": "Bader charges", "method": {"name": "r²SCAN, with Bader's analysis of the density", "program": "our DFT code", "known_error": "In our tests on over 100 crystals, our DFT code's and VASP's mean charges of an element differed by 0.01 e in the median, and by about 0.3 e at most, in perchlorates, where our DFT code's match a calculation with all the electrons."}, "notes": ["Sites are numbered by element in the order of the structure's list, and are given only where an element's atoms differ by 0.05 e or more.", "A Bader charge is not an oxidation state: in a salt it's usually smaller, and in an alloy it also counts how the atoms share the space.", "Our own script averages the atoms' charges, and gives any maximum of the density on a bond between two like atoms of a non-metal or metalloid to those atoms.", "Electrons between the atoms, as in an electride, count as an atom's unless the density has a maximum there."], "structure": {"cell": {"a": 5.04, "c": 10.654}, "sites": [["Ba", "2g", 0, 0.5, 0.2623], ["In", "1a", 0, 0, 0], ["In", "1b", 0.5, 0.5, 0], ["In", "2g", 0, 0.5, 0.62], ["Ga", "1c", 0.5, 0.5, 0.5], ["Ge", "1d", 0, 0, 0.5], ["Ge", "2g", 0, 0.5, 0.8761]], "relaxed_in": "r²SCAN", "starting_structure": "a calculated one from the Alexandria database"}, "values": {"mean_charges_e": {"Ba": 1.29, "In": 0.06, "Ga": -0.46, "Ge": -0.78}, "charges_of_unlike_sites_e": {"In1": 0.1, "In2": 0.1, "In3": 0.02, "Ge1": -0.73, "Ge2": -0.81}, "mean_basin_volumes_Å3": {"Ba": 28.7, "In": 26.0, "Ga": 24.9, "Ge": 28.1}}, "ground_state": {"method": "r²SCAN", "program": "our DFT code", "energy_above_hull_meV_per_atom": 67, "magnetic_order": "none"}, "run_times": {"this_property": ["Our DFT code, r²SCAN single point with Bader charges (10 atoms, 384 k-points): 44 s on 4 vCPUs (Intel Xeon)."]}}